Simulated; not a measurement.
{"formula": "TiNbN2", "space_group": "P4/mmm", "property": "barrier to an atom's migration", "of": {"atom": "N", "mechanism": "interstitial", "path": "the easiest"}, "method": {"name": "a search for hops in the learned potential PET-MAD, which gave no path to be calculated in r²SCAN", "program": "UPET 0.3.1 and ASE 3.30", "known_error": "For self-interstitials in our tests, plain r²SCAN was within 0.06 eV of the measured barrier in four pure metals, and 0.8 eV above it in platinum."}, "notes": ["Within one search, any second potential only recalculates the energies, with no atom moved, and its figures aren't given here."], "caution": "The crystal's structure or ground state is in some doubt; see the notes after the results.", "structure": {"cell": {"a": 3.066, "c": 4.324}, "sites": [["Ti", "1a", 0, 0, 0], ["Nb", "1d", 0.5, 0.5, 0.5], ["N", "1b", 0, 0, 0.5], ["N", "1c", 0.5, 0.5, 0]], "relaxed_in": "r²SCAN", "starting_structure": "an ordered model of a disordered alloy, made by putting other elements into a structure from the Materials Project or the Crystallography Open Database and relaxing it with the learned potential PET-OMat"}, "values": {"barrier_eV": null}, "ground_state": {"method": "r²SCAN", "program": "dft", "energy_above_hull_meV_per_atom": 119, "magnetic_order": "none"}, "notes_on_the_results": {"notes": ["No barrier is given, since the perfect crystal is unstable in the learned potential PET-MAD: relaxed from small random shifts, its atoms end up to 0.1 Å from their sites, and its energy falls by 10 meV per atom, which is too far for the search to follow hops between those sites. That rests on structures that the potential relaxed and DFT didn't.", "The remaining notes are on the crystal's structure and ground state.", "Another structure of this formula, one from the Materials Project in space group R-3m, lies 20 meV per atom below the crystal."]}, "run_times": {"this_property": ["The learned potential PET-MAD, relaxations and nudged elastic bands for an interstitial's hops, unfinished (65 atoms): 14 s on 16 vCPUs (Intel Xeon)."]}}